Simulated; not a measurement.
{"formula": "C4H6CdN8S2", "space_group": "P2_1/c", "property": "refractive index and optical absorption", "method": {"name": "r²SCAN+rVV10 by independent particles, moved to HSE06's gap, without excitons, local fields, phonons or spin–orbit coupling", "program": "dft", "known_error": "In our tests on 54 crystals with direct gaps over 1.2 eV, it missed the refractive index measured below the gap by 3% on average, while Abbe numbers were about a quarter too high, and absorption near the edge was often only half the measured."}, "notes": ["Local fields would lower the index and the absorption most for light polarised perpendicular to its layers. In our tests on four layered semiconductors, that index less the one within the layers was 0.2 to 0.6 too high, so a large birefringence may be half the real one, and a small one many times too small or of the wrong sign.", "Coordinates of k are in the reciprocal axes of the conventional cell.", "The remaining notes are on the crystal's structure and ground state.", "The gap in r²SCAN+rVV10 is typically 20 to 30% too narrow, by our tests."], "values": {"refractive_index_at_long_wavelengths": 1.89, "electronic_permittivity": 3.59, "refractive_index_at_589_nm": 1.94, "refractive_index_at_589_nm_by_polarisation": {"at 23° from c": 1.84, "along b": 1.94, "at 20° from a": 2.04}, "birefringence_at_long_wavelengths": 0.186, "birefringence_at_589_nm": 0.208, "abbe_number": 26, "onset_of_direct_absorption_at_1_per_μm_eV": 4.32, "onset_above_band_gap_eV": 0.06, "onset_of_direct_absorption_at_10_per_μm_eV": 4.53, "direct_absorption_at_589_nm_per_μm": 0, "efficiency_of_an_ideal_solar_cell_0.5_μm_thick_by_direct_absorption_percent": 0.0}, "structure": {"cell": {"a": 11.32, "b": 5.297, "c": 7.716, "beta": 92.51}, "sites": [["Cd", "2a", 0, 0, 0], ["C", "4e", 0.1949, -0.0041, 0.6405], ["C", "4e", 0.3936, 0.6979, 0.2219], ["N", "4e", 0.1637, 0.2036, 0.5511], ["N", "4e", 0.2635, 0.1956, 0.9929], ["N", "4e", 0.3136, 0.5231, 0.1333], ["N", "4e", 0.3543, 0.1708, 0.5415], ["H", "4e", 0.354, 0.6152, 0.7188], ["H", "4e", 0.4087, 0.6374, 0.3562], ["H", "4e", 0.4761, 0.6973, 0.1547], ["S", "4e", 0.1106, 0.7227, 0.2434]], "relaxed_in": "r²SCAN+rVV10", "starting_structure": "a measured one from the Crystallography Open Database"}, "ground_state": {"method": "r²SCAN+rVV10", "program": "dft", "energy_above_hull_meV_per_atom": 290, "magnetic_order": "none"}, "notes_on_the_results": {"notes": ["Every transition is moved up by 0.77 eV, which makes the least direct gap 4.32 eV, as in HSE06. The band gap in HSE06 is 4.26 eV, and without phonons nothing is absorbed between the two.", "The transition across r²SCAN+rVV10's least direct gap, at a point near k = (0.3, 0.32, 0.04), is weak: its Kane energy 2|p|²/m is 0.31 eV, as a mean over polarisations. The first transition at that point whose mean Kane energy is 1 eV or more lies 0.79 eV higher.", "Some polarisation reaches 1 per μm at 4.32 eV, and at 4.49 eV all of them do, a spread of 0.17 eV. The first polarisation lies along b and the last at 33° from c, 90° apart.", "Up to 11 eV, the mean ε₂, smoothed, has peaks of 4.0 at 5.6 eV and 4.8 at 7.2 eV.", "The onsets share the error of HSE06's gap. In our tests on crystals other than halides to which it gave 4 to 6 eV, HSE06 missed 14 measured band gaps by 0.4 eV on average, nearly always too narrow, and 28 edges of absorption by as much, either way."]}, "run_times": {"this_property": ["HSE06 single point with band energies (42 atoms, 18 k-points, bands at 9 k-points): 45 s on 16 vCPUs (AMD EPYC).", "r²SCAN+rVV10 single point with independent-particle optics, 2 runs (42 atoms, 36 k-points): 25 s (1 k-point for the optics, 66 empty bands) and 9.0 min (108 empty bands) on 16 vCPUs (AMD EPYC).", "Together these used 2.7 vCPU-hours."]}}